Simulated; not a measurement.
{"formula": "K3MnO3", "space_group": "P2_1/c", "property": "Bader charges", "method": {"name": "r²SCAN+U (U = 1.7 eV on Mn), with Bader's analysis of the density", "program": "our DFT code", "known_error": "In our tests on over 100 crystals, our DFT code's and VASP's mean charges of an element differed by 0.01 e in the median, and by about 0.3 e at most, in perchlorates, where our DFT code's match a calculation with all the electrons."}, "notes": ["A Bader charge is not an oxidation state: in a salt it's usually smaller, and in an alloy it also counts how the atoms share the space.", "Our own script averages the atoms' charges, and gives any maximum of the density on a bond between two like atoms of a non-metal or metalloid to those atoms.", "The remaining notes are on the crystal's structure and ground state.", "In our tests on oxides, the gap in r²SCAN with a U missed measured ones by 0.5 eV on average, and was about as often too wide as too narrow.", "r²SCAN+U can choose the wrong magnetic order, or give one to a crystal that really has none."], "values": {"mean_charges_e": {"K": 0.81, "Mn": 1.6, "O": -1.34}, "mean_basin_volumes_Å3": {"K": 20.1, "Mn": 12.6, "O": 17.9}}, "structure": {"cell": {"a": 6.605, "b": 11.461, "c": 6.721, "beta": 96.14}, "sites": [["K", "4e", 0.0218, 0.2245, 0.0789], ["K", "4e", 0.3481, 0.5117, 0.6424], ["K", "4e", 0.4726, 0.2108, 0.4958], ["Mn", "4e", 0.1577, 0.5039, 0.1593], ["O", "4e", 0.1096, 0.0748, 0.4021], ["O", "4e", 0.275, 0.1195, 0.8076], ["O", "4e", 0.3012, 0.6281, 0.2829]], "relaxed_in": "r²SCAN+U (U = 1.7 eV on Mn)", "starting_structure": "a measured one from the Crystallography Open Database"}, "ground_state": {"method": "r²SCAN+U", "program": "our DFT code", "energy_above_hull_meV_per_atom": 0, "magnetic_order": "antiferromagnetic"}, "run_times": {"this_property": ["Our DFT code, r²SCAN+U single point with Bader charges (28 atoms, 90 k-points, spin-polarised): 2.0 min on 16 vCPUs (AMD EPYC)."]}}